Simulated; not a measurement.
{"molecule": "MoCl5(NH2)", "what": "How amidopentachloromolybdenum ionises, takes up an electron and breaks into ions, in the gas", "formula": "H2Cl5MoN", "ligands": {"NH2": "amido"}, "about": "Each species is calculated as one molecule in vacuum, in its lowest form found. Molecules are chosen to fill series, and some have never been made.", "series": ["The ions of MoCl5X, in the gas", "The ions of MoClₙ(NH2), in the gas", "Ions by the loss of Cl from MoCl5X, in the gas", "Ions by the loss of Cl from MoClₙ(NH2), in the gas", "Ions by the loss of X from MoCl5X, in the gas", "Ions by the loss of NH2 from MoClₙ(NH2), in the gas"], "method": {"program": "PySCF 2.15.1, with density fitting. Our own code converges most of its orbitals, by direct minimisation, moves the atoms, and does some of its sums in a faster order.", "structures": "Relaxed in ωB97X-D3(BJ) and def2-TZVP (def2-SVP on C and H past 12 atoms), with core potentials beyond Kr, and with diffuse s and p functions for an anion. Differences of its forces gave the harmonic vibrations. Hirshfeld's charges and spins rest on spherical, spin-restricted Hartree–Fock atoms in their ground configurations, with fractional fillings.", "search": "A neutral's shapes, conformers and spins were searched with the learned potential OrbMol-v2, and then with DFT. Each ion was relaxed in its likely spins, first in def2-SVP, from the neutral's structure, from forms that the potential proposed and, with up to 8 atoms, from stretched and bent ones. It's the lowest form that any start reached, even if its bonds changed. Other isomers weren't searched for, and may lie lower.", "energies": "Differences of single points on those structures, with all electrons and scalar relativity (X2C), in x2c-TZVPPall with diffuse s, p and d functions (on H, x2c-TZVPall with a diffuse s). Each electronic state is the lowest found in ωB97X-D3(BJ), and the other methods start from it. Open shells are unrestricted, and so is a singlet where that was found to lower it. The main method is ωB97M-V, whose VV10 term is added after convergence, and B2GP-PLYP is a double hybrid. Each species has the spin that is lowest in ωB97M-V, unless all three other functionals put another lower. PBE0, and r²SCAN more so, tend to spread a hole or an extra electron too widely, which makes such ions too stable. An anion counts only if it holds its electron, in ωB97M-V and at its own structure, since the energy of one that doesn't depends on the basis.", "CCSD(T)": "On BHandHLYP's determinant of the same state, in x2c-QZVPPall with diffuse s to f functions (on H, x2c-TZVPPall with diffuse s and p). The empty orbitals are cut to the natural ones with fillings over about 10⁻⁴, and MP2 adds the rest. The valence is correlated, with the outer core of groups 1 to 12 and the filled d shell of groups 13 and 14. It isn't extrapolated to a complete basis.", "shared_terms": "Every method's value includes the same spin–orbit shift, from two-component X2C with Boettger's screening, in a split-valence basis, with 30% exact and 70% non-collinear Slater exchange, whose spin part is scaled where a transition metal's spin would otherwise change. In tests that scaling itself lowered a state by up to 0.14 eV (2% of an ionisation energy), and which states had it isn't recorded. The shift can also miss much of a degenerate level's lowering, which matters most in small radicals of heavy metals. Adiabatic values and thresholds are for 0 K, with the same unscaled zero-point energies. Vertical ones have none. An affinity is positive where the anion lies below the neutral.", "neutrals_whose_search_was_refined_in_PBE0-D3(BJ)_in_dft": ["MoCl5(NH2)", "MoCl4(NH2)", "MoCl5", "NH2"]}, "checks_against_measurements": ["On 24 measured vertical ionisation energies of transition metals' compounds (d⁰ and d¹⁰ halides and oxides, metallocenes and two carbonyls), ωB97M-V is off by a mean of 0.22 eV (2.3%), which passes the limit of 5% that was set beforehand, as do its trends. It had no case like this one, so this counts as unchecked.", "On 23 measured adiabatic ionisation energies of transition metals' compounds (small oxides, carbonyls, Cp compounds and three monofluorides), ωB97M-V is off by a mean of 0.22 eV (2.9%), which passes the limit of 5% that was set beforehand, as do its trends. It had no case like this one, so this counts as unchecked.", "On 36 measured adiabatic electron affinities of transition metals' compounds (mostly oxides and carbonyls, with only two halides), ωB97M-V is off by a mean of 0.20 eV (9.8%), which passes the limit of 12% that was set beforehand, as do its trends. It had no case like this one, so this counts as unchecked.", "On 14 measured vertical detachment energies (two thirds of them of metal halides' closed-shell anions), ωB97M-V is off by a mean of 0.13 eV (2.7%), but that is too few to judge. It gave no value for 1 more. Its mean signed error is -2.0%, and its largest is 0.22 eV. Its differences between related molecules are 17% off, and 5 of the 5 that are clearly not zero have the right sign. The other methods' mean errors are PBE0-D3(BJ) 11.1% on 14, r²SCAN-D4 15.0% on 14, B2GP-PLYP-D3(BJ) 5.4% on 14, CCSD(T) 1.2% on 14.", "On 16 measured thresholds of dissociative ionisation (of halomethanes, three hydrides and three carbonyls), ωB97M-V is off by a mean of 0.25 eV (2.1%), which passes the limit of 3% that was set beforehand, as do its trends. It had no case like this one, so this counts as unchecked.", "Vertical affinities and the other thresholds have no check of their own."], "check_of_the_search": "120 of these molecules, of up to 25 atoms, were drawn at random and calculated again from other starts, with twice the search. Of 63 main-group ones, 59 kept their ionisation energies and adiabatic affinity within 0.05 eV (about 0.5% of an ionisation energy), and in 1 a value changed by over 0.2 eV or only one search found the ion. Of 57 with a transition metal, 54 kept their ionisation energies and adiabatic affinity within 0.05 eV (about 0.5% of an ionisation energy), and in none a value changed by over 0.2 eV or only one search found the ion.", "check_in_a_second_code": "Psi4 1.11 repeated ωB97M-V's single points for 56 small molecules drawn at random, from its own first guess and with no search for the electronic state. Of 99 adiabatic ionisation energies and affinities, 88 agree within 0.02 eV (about 0.2% of an ionisation energy, or 1% of an affinity), and 9 differ by over 0.1 eV. In 8 of those Psi4's total energies are the higher, as they would be if it stopped in a higher state. The median difference is 0.3 meV. ", "doubts": ["Some of these results are doubtful; see the notes after them."], "ionisation": {"vertical_ionisation_energy": {"eV": {"ωB97M-V": 10.53, "PBE0-D3(BJ)": 10.16, "r²SCAN-D4": 9.89, "B2GP-PLYP-D3(BJ)": 10.4, "CCSD(T)": 10.55}, "agreement": "They agree on its sign, and span 0.66 eV (6% of ωB97M-V's).", "of_which_eV": {"spin–orbit": -0.01}}, "adiabatic_ionisation_energy": {"the_ion_is": "rearranged", "eV": {"ωB97M-V": 8.46, "PBE0-D3(BJ)": 8.7, "r²SCAN-D4": 9.08, "B2GP-PLYP-D3(BJ)": 9.27, "CCSD(T)": 8.91}, "agreement": "They agree on its sign, and span 0.81 eV (10% of ωB97M-V's).", "of_which_eV": {"zero-point": -0.04, "spin–orbit": 0.0}}, "the_ion's_relaxation_from_the_neutral's_structure_in_ωB97M-V_eV": -2.03, "the_orbital_that_is_emptied_in_ωB97M-V": {"percent_on": {"Cl 3p": 99}, "rms_radius_Å": 2.1, "without_that_electron_it_is_a": "doublet"}, "notes": ["MoCl5(NH2)⁺ has 1 stretched or broken Mo–Cl bond (3.77 Å) and 1 new Cl–Cl contact at a bonding distance (1.98 Å).", "A spectrum is unlikely to show the adiabatic value, since that form is so unlike the neutral, and a barrier may lie between them.", "In the search's def2-SVP, the lowest form with the neutral's bonds is a doublet 0.7 eV higher, which may not be a minimum."]}, "attachment": {"vertical_electron_affinity": {"eV": {"ωB97M-V": 4.25, "PBE0-D3(BJ)": 3.93, "r²SCAN-D4": 3.59, "B2GP-PLYP-D3(BJ)": 3.62, "CCSD(T)": 3.92}, "agreement": "They agree on its sign, and span 0.66 eV (16% of ωB97M-V's).", "of_which_eV": {"spin–orbit": 0.01}}, "adiabatic_electron_affinity": {"eV": {"ωB97M-V": 4.66, "PBE0-D3(BJ)": 4.34, "r²SCAN-D4": 4.1, "B2GP-PLYP-D3(BJ)": 3.95, "CCSD(T)": 4.36}, "agreement": "They agree on its sign, and span 0.71 eV (15% of ωB97M-V's).", "of_which_eV": {"zero-point": 0.05, "spin–orbit": 0.01}}, "anion's_vertical_detachment_energy": {"eV": {"ωB97M-V": 4.86, "PBE0-D3(BJ)": 4.48, "r²SCAN-D4": 4.1, "B2GP-PLYP-D3(BJ)": 4.01, "CCSD(T)": 4.45}, "agreement": "They agree on its sign, and span 0.85 eV (17% of ωB97M-V's).", "of_which_eV": {"spin–orbit": 0.01}}, "the_ion's_relaxation_from_the_neutral's_structure_in_ωB97M-V_eV": -0.35, "the_extra_electron's_orbital_in_the_relaxed_anion_in_ωB97M-V": {"percent_on": {"Mo 4d": 62, "Cl 3p": 32}, "rms_radius_Å": 1.7, "without_that_electron_it_is_a": "singlet"}}, "breaking": {"a_threshold_is": "The least energy that an electron has to bring, for two parts at rest in their lowest forms. An ion can appear later than that, since no barrier or rate of breaking is calculated, and attachment happens only at the molecule's resonances, which aren't calculated either. A negative threshold means that the step gives out energy. To break a bond into neutrals or an ion pair, an electron usually has to excite the molecule first, which can take several eV more than the energy given. Only the breaks that are listed were calculated, and another, such as one within a ligand or the loss of H2 or HX, may need less.", "breaks": [{"parts": [{"species": "MoCl4(NH2)", "name": "amidotetrachloromolybdenum", "spins": {"MoCl4(NH2)": "doublet", "MoCl4(NH2)⁺": "singlet", "MoCl4(NH2)⁻": "triplet"}, "in_ωB97M-V_eV": {"adiabatic ionisation energy": 9.2, "adiabatic electron affinity": 3.93}}, {"species": "Cl", "name": "chlorine atom", "spins": {"Cl": "doublet", "Cl⁺": "triplet", "Cl⁻": "singlet"}, "in_ωB97M-V_eV": {"adiabatic ionisation energy": 12.99, "adiabatic electron affinity": 3.59}}], "thresholds": [{"bond dissociation energy at 0 K": "MoCl5(NH2) → MoCl4(NH2) + Cl", "eV": {"ωB97M-V": 0.87, "PBE0-D3(BJ)": 1.12, "r²SCAN-D4": 1.43, "B2GP-PLYP-D3(BJ)": 1.46, "CCSD(T)": 1.22}, "agreement": "They agree on its sign, and span 0.59 eV (68% of ωB97M-V's).", "of_which_eV": {"zero-point": -0.05, "spin–orbit": -0.04}}, {"dissociative ionisation": "e⁻ + MoCl5(NH2) → MoCl4(NH2)⁺ + Cl + 2 e⁻", "eV": {"ωB97M-V": 10.07, "PBE0-D3(BJ)": 10.06, "r²SCAN-D4": 10.11, "B2GP-PLYP-D3(BJ)": 10.1, "CCSD(T)": 10.12}, "agreement": "They agree on its sign, and span 0.06 eV (1% of ωB97M-V's).", "of_which_eV": {"zero-point": -0.02, "spin–orbit": -0.04}, "dissociation_energy_of_MoCl5(NH2)⁺_into_these_in_ωB97M-V_eV": 1.61}, {"dissociative ionisation": "e⁻ + MoCl5(NH2) → MoCl4(NH2) + Cl⁺ + 2 e⁻", "eV": {"ωB97M-V": 13.86, "PBE0-D3(BJ)": 14.1, "r²SCAN-D4": 14.46, "B2GP-PLYP-D3(BJ)": 14.34, "CCSD(T)": 14.12}, "agreement": "They agree on its sign, and span 0.60 eV (4% of ωB97M-V's).", "of_which_eV": {"zero-point": -0.05, "spin–orbit": -0.02}, "dissociation_energy_of_MoCl5(NH2)⁺_into_these_in_ωB97M-V_eV": 5.39}, {"dissociative attachment": "e⁻ + MoCl5(NH2) → MoCl4(NH2)⁻ + Cl", "eV": {"ωB97M-V": -3.06, "PBE0-D3(BJ)": -2.52, "r²SCAN-D4": -2.0, "B2GP-PLYP-D3(BJ)": -2.11, "CCSD(T)": -2.54}, "agreement": "They agree on its sign, and span 1.06 eV (35% of ωB97M-V's).", "of_which_eV": {"zero-point": -0.08, "spin–orbit": -0.04}, "dissociation_energy_of_MoCl5(NH2)⁻_into_these_in_ωB97M-V_eV": 1.59}, {"dissociative attachment": "e⁻ + MoCl5(NH2) → MoCl4(NH2) + Cl⁻", "eV": {"ωB97M-V": -2.72, "PBE0-D3(BJ)": -2.4, "r²SCAN-D4": -2.14, "B2GP-PLYP-D3(BJ)": -2.05, "CCSD(T)": -2.3}, "agreement": "They agree on its sign, and span 0.67 eV (25% of ωB97M-V's).", "of_which_eV": {"zero-point": -0.05, "spin–orbit": 0.0}, "dissociation_energy_of_MoCl5(NH2)⁻_into_these_in_ωB97M-V_eV": 1.94}, {"ion pair": "e⁻ + MoCl5(NH2) → MoCl4(NH2)⁺ + Cl⁻ + e⁻", "eV": {"ωB97M-V": 6.48, "PBE0-D3(BJ)": 6.54, "r²SCAN-D4": 6.54, "B2GP-PLYP-D3(BJ)": 6.6, "CCSD(T)": 6.6}, "agreement": "They agree on its sign, and span 0.12 eV (2% of ωB97M-V's).", "of_which_eV": {"zero-point": -0.02, "spin–orbit": 0.0}}]}, {"parts": [{"species": "MoCl5", "name": "molybdenum pentachloride", "spins": {"MoCl5": "doublet", "MoCl5⁺": "singlet", "MoCl5⁻": "triplet"}, "in_ωB97M-V_eV": {"adiabatic ionisation energy": 9.47, "adiabatic electron affinity": 4.39}}, {"species": "NH2", "name": "amino radical", "spins": {"NH2": "doublet", "NH2⁺": "triplet", "NH2⁻": "singlet"}, "in_ωB97M-V_eV": {"adiabatic ionisation energy": 11.11, "adiabatic electron affinity": 0.67}}], "thresholds": [{"bond dissociation energy at 0 K": "MoCl5(NH2) → MoCl5 + NH2", "eV": {"ωB97M-V": 1.23, "PBE0-D3(BJ)": 1.38, "r²SCAN-D4": 1.56, "B2GP-PLYP-D3(BJ)": 1.74, "CCSD(T)": 1.62}, "agreement": "They agree on its sign, and span 0.51 eV (41% of ωB97M-V's).", "of_which_eV": {"zero-point": -0.22, "spin–orbit": -0.02}}, {"dissociative ionisation": "e⁻ + MoCl5(NH2) → MoCl5⁺ + NH2 + 2 e⁻", "eV": {"ωB97M-V": 10.7, "PBE0-D3(BJ)": 10.55, "r²SCAN-D4": 10.44, "B2GP-PLYP-D3(BJ)": 10.62, "CCSD(T)": 10.78}, "agreement": "They agree on its sign, and span 0.34 eV (3% of ωB97M-V's).", "of_which_eV": {"zero-point": -0.21, "spin–orbit": 0.0}, "dissociation_energy_of_MoCl5(NH2)⁺_into_these_in_ωB97M-V_eV": 2.23}, {"dissociative ionisation": "e⁻ + MoCl5(NH2) → MoCl5 + NH2⁺ + 2 e⁻", "eV": {"ωB97M-V": 12.34, "PBE0-D3(BJ)": 12.47, "r²SCAN-D4": 12.64, "B2GP-PLYP-D3(BJ)": 12.82, "CCSD(T)": 12.74}, "agreement": "They agree on its sign, and span 0.48 eV (4% of ωB97M-V's).", "of_which_eV": {"zero-point": -0.28, "spin–orbit": -0.02}, "dissociation_energy_of_MoCl5(NH2)⁺_into_these_in_ωB97M-V_eV": 3.88}, {"dissociative attachment": "e⁻ + MoCl5(NH2) → MoCl5⁻ + NH2", "eV": {"ωB97M-V": -3.16, "PBE0-D3(BJ)": -2.72, "r²SCAN-D4": -2.33, "B2GP-PLYP-D3(BJ)": -2.24, "CCSD(T)": -2.58}, "agreement": "They agree on its sign, and span 0.92 eV (29% of ωB97M-V's).", "of_which_eV": {"zero-point": -0.24, "spin–orbit": 0.0}, "dissociation_energy_of_MoCl5(NH2)⁻_into_these_in_ωB97M-V_eV": 1.49}, {"dissociative attachment": "e⁻ + MoCl5(NH2) → MoCl5 + NH2⁻", "eV": {"ωB97M-V": 0.56, "PBE0-D3(BJ)": 0.84, "r²SCAN-D4": 1.02, "B2GP-PLYP-D3(BJ)": 1.09, "CCSD(T)": 0.9}, "agreement": "They agree on its sign, and span 0.53 eV (95% of ωB97M-V's).", "of_which_eV": {"zero-point": -0.23, "spin–orbit": -0.02}, "dissociation_energy_of_MoCl5(NH2)⁻_into_these_in_ωB97M-V_eV": 5.22}, {"ion pair": "e⁻ + MoCl5(NH2) → MoCl5⁻ + NH2⁺ + e⁻", "eV": {"ωB97M-V": 7.95, "PBE0-D3(BJ)": 8.38, "r²SCAN-D4": 8.75, "B2GP-PLYP-D3(BJ)": 8.84, "CCSD(T)": 8.55}, "agreement": "They agree on its sign, and span 0.89 eV (11% of ωB97M-V's).", "of_which_eV": {"zero-point": -0.3, "spin–orbit": 0.0}}]}], "notes": ["In ωB97M-V the lowest dissociative ionisation here is e⁻ + MoCl5(NH2) → MoCl4(NH2)⁺ + Cl + 2 e⁻, at 10.07 eV. It's the lowest in the other methods too.", "In ωB97M-V the lowest dissociative attachment here is e⁻ + MoCl5(NH2) → MoCl5⁻ + NH2, at -3.16 eV. It's the lowest in the other methods too."]}, "structures": [{"species": "MoCl5(NH2)", "spin": "singlet", "in_ωB97X-D3(BJ)": {"parts": [{"part": "Mo", "count": 1, "Hirshfeld_charge_e": 0.73}, {"part": "Cl", "count": 4, "distances_Å": {"Mo–Cl": 2.285}, "Hirshfeld_charge_e": -0.15}, {"part": "Cl", "count": 1, "distances_Å": {"Mo–Cl": 2.305}, "Hirshfeld_charge_e": -0.15}, {"part": "NH2", "count": 1, "distances_Å": {"Mo–N": 1.906}, "Hirshfeld_charge_e": 0.03}], "angles_degrees": {"Cl–Mo–Cl": [85, 97, 114, 161, 162], "Cl–Mo–N": [77, 84, 97, 162]}, "zero_point_energy_eV": 0.931, "atoms_Å": "Mo 0.000 0.000 0.000; Cl 1.664 1.445 -0.601; Cl -1.934 0.237 -1.202; Cl -1.135 -1.681 1.096; Cl -0.810 1.731 1.238; Cl 0.694 -1.251 -1.771; N 1.284 -0.628 1.261; H 2.207 -0.217 1.315; H 1.128 -1.378 1.919"}}, {"species": "MoCl5(NH2)⁺", "spin": "doublet", "⟨S²⟩_in_ωB97M-V": 0.76, "starts_relaxed": {"by the learned potential": 20, "by DFT": 4}, "in_ωB97X-D3(BJ)": {"parts": [{"part": "Mo", "count": 1, "Hirshfeld_charge_e": 0.73, "Hirshfeld_spin": 0.84}, {"part": "Cl", "count": 1, "distances_Å": {"Mo–Cl": 2.185}, "Hirshfeld_charge_e": -0.03, "Hirshfeld_spin": 0.01}, {"part": "Cl", "count": 1, "distances_Å": {"Mo–Cl": 3.766}, "Hirshfeld_charge_e": 0.11, "Hirshfeld_spin": 0.0}, {"part": "Cl", "count": 1, "distances_Å": {"Mo–Cl": 2.201}, "Hirshfeld_charge_e": -0.04, "Hirshfeld_spin": 0.08}, {"part": "Cl", "count": 1, "distances_Å": {"Mo–Cl": 2.191}, "Hirshfeld_charge_e": -0.03, "Hirshfeld_spin": 0.08}, {"part": "Cl", "count": 1, "distances_Å": {"Mo–Cl": 2.734}, "Hirshfeld_charge_e": 0.13, "Hirshfeld_spin": 0.0}, {"part": "NH2", "count": 1, "distances_Å": {"Mo–N": 1.849}, "Hirshfeld_charge_e": 0.13, "Hirshfeld_spin": -0.02}], "angles_degrees": {"Cl–Mo–Cl": [30, 69, 71, 78, 84, 85, 109, 117, 119], "Cl–Mo–N": [95, 96, 101, 155, 173]}, "zero_point_energy_eV": 0.894, "atoms_Å": "Mo 0.000 0.000 0.000; Cl 1.288 -1.333 1.158; Cl -1.715 -3.334 0.355; Cl 0.461 0.344 -2.124; Cl -2.065 0.244 0.690; Cl -0.941 -2.299 -1.142; N 0.587 1.656 0.576; H 1.300 2.201 0.095; H 0.231 2.132 1.402"}}, {"species": "MoCl5(NH2)⁻", "spin": "doublet", "⟨S²⟩_in_ωB97M-V": 0.77, "starts_relaxed": {"by the learned potential": 20, "by DFT": 2}, "in_ωB97X-D3(BJ)": {"parts": [{"part": "Mo", "count": 1, "Hirshfeld_charge_e": 0.63, "Hirshfeld_spin": 0.85}, {"part": "Cl", "count": 2, "distances_Å": {"Mo–Cl": 2.342}, "Hirshfeld_charge_e": -0.3, "Hirshfeld_spin": 0.06}, {"part": "Cl", "count": 1, "distances_Å": {"Mo–Cl": 2.402}, "Hirshfeld_charge_e": -0.38, "Hirshfeld_spin": 0.08}, {"part": "Cl", "count": 2, "distances_Å": {"Mo–Cl": 2.33}, "Hirshfeld_charge_e": -0.28, "Hirshfeld_spin": -0.01}, {"part": "NH2", "count": 1, "distances_Å": {"Mo–N": 1.902}, "Hirshfeld_charge_e": -0.08, "Hirshfeld_spin": -0.03}], "angles_degrees": {"Cl–Mo–Cl": [85, 90, 94, 171, 172], "Cl–Mo–N": [86, 94, 95, 180]}, "zero_point_energy_eV": 0.882, "atoms_Å": "Mo 0.000 0.000 0.000; Cl 1.518 1.595 -0.796; Cl -1.747 0.660 -1.510; Cl -1.273 -1.693 1.000; Cl -0.923 1.573 1.450; Cl 0.649 -1.471 -1.686; N 1.380 -0.515 1.203; H 2.285 -0.064 1.228; H 1.270 -1.258 1.880"}}], "notes_on_the_results": {"doubts": ["ωB97M-V is 0.60 eV from CCSD(T) for e⁻ + MoCl5(NH2) → MoCl5⁻ + NH2⁺ + e⁻ (and over 0.35 eV for the anion's vertical detachment energy, the adiabatic ionisation energy and 6 more thresholds), so the main value is unsure.", "CCSD(T) is unsure, since its triples move it by 1.15 eV for e⁻ + MoCl5(NH2) → MoCl5⁻ + NH2⁺ + e⁻ (and over 0.6 eV for the adiabatic ionisation energy, the anion's vertical detachment energy and 7 more thresholds).", "In the reference determinant of B2GP-PLYP-D3(BJ), MoCl5(NH2)⁺ is a mixture of spins (⟨S²⟩ is 0.93, against 0.75 for a pure doublet), which makes B2GP-PLYP-D3(BJ) less sure.", "In the reference determinant of B2GP-PLYP-D3(BJ), MoCl5(NH2)⁻ is a mixture of spins (⟨S²⟩ is 0.93, against 0.75 for a pure doublet), which makes B2GP-PLYP-D3(BJ) less sure.", "In the reference determinant of CCSD(T), MoCl5(NH2)⁺ at the neutral's structure is a mixture of spins (⟨S²⟩ is 1.16, against 0.75 for a pure doublet), which makes CCSD(T) less sure."]}, "run_times": ["ωB97X-D3(BJ) relaxations of a neutral species, with its vibrations, and its single points in four functionals and with spin–orbit coupling, and its ions at that structure, its Hartree–Fock orbitals and its dipole in small fields, in PySCF, 3 runs (6 to 9 atoms): 1,275 to 1,386 s each on 8 vCPUs (AMD EPYC, Intel Xeon).", "CCSD(T) in a quadruple-zeta basis, in PySCF, 17 runs (6 to 9 atoms): 596 to 16,950 s each on 32 vCPUs (AMD EPYC, Intel Xeon).", "CCSD(T) in a quadruple-zeta basis, in PySCF, with no result as it passed its time limit: 21,604 s on 32 vCPUs (AMD EPYC).", "CCSD(T) in a quadruple-zeta basis, in PySCF (9 atoms): 8,947 s on 60 vCPUs (Intel Xeon).", "search over the ions' shapes, conformers and spins, with the learned potential OrbMol-v2, 4 runs (3 to 9 atoms): 16 to 51 s each on 4 vCPUs (AMD EPYC, Intel Xeon).", "ωB97X-D3(BJ) relaxations of a cation, with its vibrations, and its single points in four functionals and with spin–orbit coupling, in PySCF, 3 runs (6 to 9 atoms): 1,906 to 2,160 s each on 8 vCPUs (AMD EPYC).", "ωB97X-D3(BJ) relaxations of an anion, with its vibrations, and its single points in four functionals and with spin–orbit coupling, in PySCF, 3 runs (6 to 9 atoms): 1,969 to 2,385 s each on 8 vCPUs (AMD EPYC).", "ωB97X-D3(BJ) relaxations of a neutral species, with its vibrations, and its single points in four functionals and with spin–orbit coupling, and its ions at that structure, its Hartree–Fock orbitals and its dipole in small fields, in PySCF, 2 runs (1 to 3 atoms): 20 to 36 s each on 4 vCPUs (AMD EPYC).", "CCSD(T) in a quadruple-zeta basis, in PySCF, 6 runs (1 to 3 atoms): 6 to 10 s each on 4 vCPUs (AMD EPYC).", "ωB97X-D3(BJ) relaxations of a cation, with its vibrations, and its single points in four functionals and with spin–orbit coupling, in PySCF, 2 runs (1 to 3 atoms): 14 to 22 s each on 4 vCPUs (AMD EPYC).", "ωB97X-D3(BJ) relaxations of an anion, with its vibrations, and its single points in four functionals and with spin–orbit coupling, in PySCF, 2 runs (1 to 3 atoms): 13 to 26 s each on 4 vCPUs (AMD EPYC)."]}